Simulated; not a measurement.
{"formula": "TiSn2O6", "space_group": "P4_2/mnm", "property": "effective masses", "method": {"name": "r²SCAN without spin–orbit coupling or phonons, as the bare bands' conductivity masses, averaged over each edge's carriers at 300 K", "program": "The DFT code and BoltzTraP2 26.3.1", "known_error": "In our tests against HSE06 with spin–orbit coupling, r²SCAN's mean masses were 8% off for the electrons of 12 semiconductors and 13% off for the holes of nine, which were mostly too light."}, "notes": ["A carrier's mass is the harmonic mean over directions.", "The distance to the next band is the least at one k-point, among the states within 0.1 eV of the edge.", "The remaining notes are on the crystal's structure and ground state.", "The gap in r²SCAN is typically 20 to 30% too narrow, by our tests."], "structure": {"cell": {"a": 4.704, "c": 9.383}, "sites": [["Ti", "2a", 0, 0, 0], ["Sn", "4e", 0, 0, 0.3338], ["O", "4f", 0.2971, 0.2971, 0], ["O", "8j", 0.3089, 0.3089, 0.3396]], "relaxed_in": "r²SCAN", "starting_structure": "a calculated one from the Open Quantum Materials Database"}, "values": {"electron_mass_mₑ": 1.1, "electron_masses_by_direction_mₑ": {"in the ab plane": 1.8, "along c": 0.6}, "electron_density_of_states_mass_mₑ": 1.2, "effective_density_of_conduction_states_at_300_K_per_cm3": 3.2e+19, "conduction_bottom_at": "Γ", "distance_to_the_next_conduction_band_eV": 0.86, "hole_mass_mₑ": 1.6, "hole_masses_by_direction_mₑ": {"in the ab plane": 1.5, "along c": 1.9}, "hole_density_of_states_mass_mₑ": 1.6, "effective_density_of_valence_states_at_300_K_per_cm3": 5.1e+19, "valence_top_at": "Γ", "distance_to_the_next_valence_band_eV": 0.33}, "ground_state": {"method": "r²SCAN", "program": "dft", "energy_above_hull_meV_per_atom": 33, "magnetic_order": "none"}, "run_times": {"this_property": ["r²SCAN single point with band energies, 3 runs (18 atoms, 75 k-points): from 6 s (bands at 3 k-points) to 11 s (bands at 40 k-points) on 4 vCPUs (AMD EPYC), summing to 23 s.", "r²SCAN single point with band energies, 4 runs (18 atoms, 75 k-points): from 5 s (bands at 106 k-points) to 16 s (bands at 320 k-points) on 16 vCPUs (AMD EPYC), summing to 41 s.", "BoltzTraP2, band interpolation and Boltzmann transport (18 atoms, 4 bands, 253 irreducible k-points): 14 s on 4 vCPUs (AMD EPYC).", "Together these used 13 vCPU-minutes."]}}